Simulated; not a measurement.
{"formula": "V4W2Zn3C3", "space_group": "C2/c", "property": "plasma frequency and Fermi velocity", "method": {"name": "r²SCAN", "program": "The DFT code and BoltzTraP2 26.3.1", "known_error": "In our tests on 28 metals, its plasma frequencies missed the measured ones by 13% in the median and were mostly too high, most of all in the magnets Fe and FeSn, at 1.7 and 2.6 times the measured."}, "notes": ["BoltzTraP2 interpolated the bands from 524 irreducible k-points. The sums over the Fermi surface are at 300 K, without spin–orbit coupling. The plasma frequency is Drude's, unscreened. All electrons are taken to have one mean free path λ, which isn't calculated. Correlations that make electrons heavier are left out."], "structure": {"cell": {"a": 8.841, "b": 5.108, "c": 13.314, "beta": 102.8}, "sites": [["V", "8f", 0.1108, 0.0844, 0.0825], ["V", "8f", 0.2229, 0.0825, 0.4175], ["W", "8f", 0.0527, 0.4169, 0.9095], ["Zn", "4e", 0, 0.9485, 0.25], ["Zn", "8f", 0.1832, 0.3998, 0.2505], ["C", "4c", 0.25, 0.25, 0], ["C", "8f", 0.0848, 0.246, 0.5]], "relaxed_in": "r²SCAN", "starting_structure": "a calculated one from the Open Quantum Materials Database"}, "values": {"plasma_frequency_eV": 2.97, "rms_fermi_velocity_1e5_m_per_s": 3.19, "resistivity_times_mean_free_path_1e-16_ohm_m2": 19.1, "lowest_plasma_frequency_eV": 2.34, "highest_plasma_frequency_eV": 3.27, "resistivity_times_mean_free_path_along_best_axis_1e-16_ohm_m2": 16.1, "resistivity_times_mean_free_path_along_worst_axis_1e-16_ohm_m2": 29.2}, "ground_state": {"method": "r²SCAN", "program": "dft", "energy_above_hull_meV_per_atom": 99, "magnetic_order": "none"}, "notes_on_the_results": {"notes": ["The plasma frequency is 3.27 eV along b, 3.23 along a and 2.34 normal to the ab plane, with a root mean square of 2.97. On their own k-mesh, these sums have 0.41 states per eV and atom at the Fermi level.", "The resistivity times λ is 16.1 × 10⁻¹⁶ Ω m² along b, 16.4 at 2° from a and 29.2 at 2° from the normal to the ab plane, with a harmonic mean of 19.1."]}, "run_times": {"this_property": ["r²SCAN single point with band energies, 5 runs (24 atoms, 160 k-points): from 27 s (bands at 70 k-points) to 3.6 min (bands at 320 k-points) on 16 vCPUs (Intel Xeon), summing to 8.0 min.", "BoltzTraP2, band interpolation and Boltzmann transport, 3 runs (24 atoms, 11 bands): from 3 s (219 irreducible k-points) to 4 s (524 irreducible k-points) on 4 vCPUs (AMD EPYC), summing to 11 s.", "Together these used 2.1 vCPU-hours."]}}